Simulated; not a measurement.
{"formula": "CoNiSn2", "space_group": "P2/m", "property": "magnetic ground state among collinear orders", "method": {"name": "r²SCAN", "program": "dft", "known_error": "On metals of V to Ni other than oxides and halides in our tests, it told rightly whether a magnet has a net moment or is an antiferromagnet in 82 of 96, made strong magnets' net moments 14% too large on average, and gave moments to 13 of 22 that have no magnetic order. Its competing phases and elements may have used any of our builds. Put on one zero, their energies agreed within 0.13 meV per atom in nine of ten, but about one magnetic run in fifty ended in another state."}, "notes": ["The moments are spins alone, and a site's is that within a sphere whose radius is about 0.4 of its atom's shortest bond.", "A label such as Co1 counts that element's sites, in the structure's order.", "The values with spin–orbit coupling rest on a further run, with no atom moved and the spins started along c. All the others leave it out.", "r²SCAN puts the magnetic metals Cr, Fe and Co too low in energy beside many of their compounds, so one that has been made can seem unstable, most of all where that element is among its competing phases. r²SCAN puts grey tin, the reference for Sn, about 0.1 eV per atom too far below white tin, the metal (against the real difference in Mehl et al., arXiv:2010.07168). So a metal's formation energy can be about 0.1 eV too high for each Sn atom, as our fit to measured intermetallics also finds, with a wide scatter. That changes its energy above the hull only where elemental Sn is a competing phase.", "Plain r²SCAN's moments in the antiferromagnetic metals that we tested were about right where the measured ones are large, but 1 to 2 μB too high where those are about 2 μB or less. Plain r²SCAN also gives moments, small or large, to many metals that have no magnetic order."], "caution": "Some of these results are doubtful; see the notes after them.", "values": {"magnetic_order": "antiferromagnetic", "kind_of_order_is_decided_in_this_method": true, "net_moment_μB_per_formula_unit": 0.0, "site_moments_μB": {"Co1": [0.93, -0.93], "Co2": [0.94, -0.94], "Ni3": [0.07, -0.07]}, "with_spin_orbit": {"sizes_of_spin_moments_μB": {"Co": 0.92}}, "without_it_on_the_same_k_points": {"sizes_of_spin_moments_μB": {"Co": 0.92}}, "list_of_orders": [{"order": "spins opposed in none of the Co1–Co2 pairs at 2.67 Å, all of the Co1–Co1 pairs at 4.25 Å, none of the Co1–Co2 pairs at 4.47 Å, none of the Co2–Co2 pairs at 5.23 Å, none at 5.26 Å and none of the Co1–Co2 pairs at 6.99 Å (0.6 μB on Co)", "energy_meV_per_magnetic_atom": -13.8}, {"order": "spins opposed in all of the Co1–Co2 pairs at 2.67 Å, all of the Co1–Co1 pairs at 4.25 Å, all of the Co1–Co2 pairs at 4.47 Å, none of the Co2–Co2 pairs at 5.23 Å, none at 5.26 Å and all of the Co1–Co2 pairs at 6.99 Å (0.4 to 0.9 μB on Co)", "energy_meV_per_magnetic_atom": -11.3}, {"order": "the ground state's order (spins opposed in none of the Co1–Co2 pairs at 2.67 Å, all of the Co1–Co1 pairs at 4.25 Å, all of the Co1–Co2 pairs at 4.47 Å, all of the Co2–Co2 pairs at 5.23 Å, half at 5.26 Å and all of the Co1–Co2 pairs at 6.99 Å)", "energy_meV_per_magnetic_atom": -11.3}, {"order": "parallel spins (0.4 μB on Co)", "energy_meV_per_magnetic_atom": 0}]}, "structure": {"cell": {"a": 5.218, "b": 4.267, "c": 9.152, "beta": 90.61}, "sites": [["Co", "1a", 0, 0, 0], ["Co", "2m", 0.252, 0, 0.7499], ["Ni", "1c", 0, 0, 0.5], ["Ni", "1d", 0.5, 0, 0], ["Ni", "1g", 0.5, 0, 0.5], ["Sn", "2m", 0.2479, 0, 0.2488], ["Sn", "2n", 0.2466, 0.5, 0.9157], ["Sn", "2n", 0.2512, 0.5, 0.5857]], "relaxed_in": "r²SCAN", "starting_structure": "a calculated one, made by putting other elements into a structure from the Materials Project or the Crystallography Open Database and relaxing it with the learned potential PET-OMat"}, "ground_state": {"method": "r²SCAN", "program": "dft", "energy_above_hull_meV_per_atom": 39}, "notes_on_the_results": {"notes": ["By their coarse meshes of k-points, the list's energies can be several meV off.", "Spins are parallel out to 2.65 Å, and opposed in all of the Co1–Co1 pairs at 4.27 Å and in all of the Co2–Co2 pairs at 4.27 Å. The spins form alternating (111) layers, 3.1 Å apart.", "This is the lowest state found from 18 collinear starts. The list's distances and energies, per Co, are from rougher runs with fewer k-points, on the structure relaxed from parallel spins. With the two compared states relaxed and with the full k-points, this state lies 14.5 meV per Co below parallel spins. The order that is lowest in the list ends 1.3 meV per Co above this one. The list leaves out further states, from −10.0 up."]}}